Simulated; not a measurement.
{"formula": "Rb2BiF6", "space_group": "P2_1/c", "property": "magnetic ground state among collinear orders", "method": {"name": "r²SCAN", "program": "dft", "known_error": "On insulators without a U in our tests, it told rightly whether a magnet has a net moment or is an antiferromagnet in 124 of 135, missed measured ordered moments by 0.4 μB on average, and gave an order to 9 of 22 that really have none. Its competing phases and elements may have used any of our builds. Put on one zero, their energies agreed within 0.13 meV per atom in nine of ten, but about one magnetic run in fifty ended in another state."}, "notes": ["The moments are spins alone, and a site's is that within a sphere whose radius is about 0.4 of its atom's shortest bond.", "A label such as F1 counts that element's sites, in the structure's order.", "The values leave out spin–orbit coupling."], "caution": "Some of these results are doubtful; see the notes after them.", "structure": {"cell": {"a": 6.306, "b": 8.071, "c": 8.171, "beta": 118.14}, "sites": [["Rb", "4e", 0.3169, 0.0643, 0.6791], ["Bi", "2a", 0, 0, 0], ["F", "4e", 0.1272, 0.0415, 0.2892], ["F", "4e", 0.1905, 0.7293, 0.5644], ["F", "4e", 0.3172, 0.1208, 0.0264]], "relaxed_in": "r²SCAN", "starting_structure": "a calculated one from the Alexandria database"}, "values": {"magnetic_order": "antiferromagnetic", "kind_of_order_is_decided_in_this_method": true, "net_moment_μB_per_formula_unit": 0.0, "site_moments_μB": {"Bi": [0.14, -0.14], "F1": [0.12, -0.12], "F2": [0.13, -0.13], "F3": [0.11, -0.11]}, "list_of_orders": [{"order": "the ground state's order (spins opposed in all of the F3–F3 pairs at 3.20 Å, all of the F1–F3 pairs at 3.23 Å and all of the F1–F1 pairs at 4.38 Å)", "energy_meV_per_magnetic_atom": -0.5}, {"order": "spins opposed in none of the F3–F3 pairs at 3.20 Å, all of the F1–F3 pairs at 3.23 Å and none of the F1–F1 pairs at 4.38 Å", "energy_meV_per_magnetic_atom": -0.5}, {"order": "spins opposed in all of the F3–F3 pairs at 3.20 Å, half of the F1–F3 pairs at 3.23 Å and none of the F1–F1 pairs at 4.38 Å", "energy_meV_per_magnetic_atom": -0.4}, {"order": "parallel spins", "energy_meV_per_magnetic_atom": 0}]}, "ground_state": {"method": "r²SCAN", "program": "dft", "energy_above_hull_meV_per_atom": 64}, "notes_on_the_results": {"notes": ["By their coarse meshes of k-points, the list's energies can be several meV off.", "Spins are parallel out to 3.07 Å, and opposed in all of the F3–F3 pairs at 3.20 Å and in all of the F1–F3 pairs at 3.23 Å. Each spin is spread over several atoms or lies between them. The spin density's absolute value adds up to 1.11 μB per formula unit, and the moments within atomic spheres, without their signs, to 0.87. The state that counts as parallel spins has a net moment of 1.00 μB per formula unit.", "This is the lowest state found from 15 collinear starts. The list's distances and energies, per Bi or F atom, are from rougher runs with fewer k-points, on the structure relaxed from parallel spins. With the full k-points, and relaxed only where that promised a gain, this state lies 0.5 meV per Bi or F atom below parallel spins. Relaxing this order promised next to no gain, so its structure is the one to which the parallel start relaxed. The list leaves out the starts that lost their opposed spins, or that were compared only on other k-points, and some higher states.", "The ground state's band edges weren't searched for again with spin–orbit coupling, so its gap with that may be too wide.", "Where a spin is spread over several atoms, as here, the gap in r²SCAN was typically about half of HSE06's in our tests.", "By the formula's charges, its Bi has a partly filled s shell, so in the real crystal those ions may split into two valences, and have no moments. In our tests the lowest forms of BaBiO₃, SrBiO₃ and BiO₂ had two Bi sites and no moments."]}}